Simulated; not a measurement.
{"formula": "Mn3Al9Si", "space_group": "P6_3/mmc", "property": "relaxed structure and formation energy", "method": {"name": "r²SCAN", "program": "dft", "known_error": "On magnetic metals in our tests, it missed measured formation enthalpies by 0.08 eV per atom and volumes by 2% on average."}, "notes": ["A learned potential took the relaxation's first steps, and DFT finished it. No distortion of lower symmetry was looked for, except any that an order of spins or orbitals brings, so the crystal may be unstable against one.", "The hull is built from a list of measured and predicted phases of these elements, in the same method. Most of those were relaxed by a learned potential and then loosely by DFT, which in a few left the potential's cell as it was.", "In our tests the cohesive energies of 22 transition metals missed by 0.4 eV per atom on average, and a compound carries its elements' errors in proportion.", "The states at the Fermi level are averaged over about 0.1 eV.", "A label such as Al1 counts that element's sites, in the structure's order.", "The formation energy is relative to antiferromagnetic δ-Mn (lower in r²SCAN than its usual form), fcc Al and diamond Si.", "Our list of phases has no other structure of this formula, so none was compared.", "r²SCAN can give a metal moments that are too large, or that the real one lacks, and can choose the wrong order."], "values": {"formation_energy_eV_per_atom": -0.234, "energy_above_hull_meV_per_atom": 0, "cohesive_energy_eV_per_atom": 3.83, "band_gap_eV": 0.0, "states_at_fermi_level_per_eV_per_atom": 0.38, "unenhanced_sommerfeld_coefficient_mJ_per_K2_per_mol_of_atoms": 0.89, "density_g_per_cm3": 3.9, "volume_Å3_per_atom": 14.26, "magnetic_order": "ferromagnetic", "kind_of_order_is_decided_in_this_method": true, "net_moment_μB_per_formula_unit": 5.32, "dimensions_of_bonding": 3, "is_polar": false, "nearest_neighbours_Å": {"Mn–Al": 2.44, "Mn–Si": 2.44}, "neighbours": {"Mn": "8 Al (2 at 2.44, 2 at 2.64 and 4 at 2.70 Å), 2 Si at 2.44 Å and 2 Mn at 2.61 Å [icosahedron]", "Al1": "2 Mn at 2.44 Å (170° apart) and 10 Al (4 at 2.77, 2 at 2.78 and 4 at 2.91 Å)", "Al2": "3 Mn (1 at 2.64 and 2 at 2.70 Å), 1 Si at 2.66 Å and 9 Al at 2.77 to 2.93 Å", "Si": "6 Mn at 2.44 Å and 6 Al at 2.66 Å [icosahedron]"}, "shortest_distances_of_other_pairs_Å": {"Si–Si": 3.84}, "lowest_mixture_of_other_formulas": [{"formula": "Mn3Al10", "space_group": "P6_3/mmc", "share_of_atoms": 0.667, "formation_energy_eV_per_atom": -0.214, "structure_is_from": "the Materials Project"}, {"formula": "MnAlSi", "space_group": "P4/nmm", "share_of_atoms": 0.231, "formation_energy_eV_per_atom": -0.319, "structure_is_from": "our own calculations"}, {"formula": "Al", "share_of_atoms": 0.103}], "energy_above_that_mixture_meV_per_atom": -19}, "structure": {"cell": {"a": 7.467, "c": 7.682}, "sites": [["Mn", "6h", 0.1166, 0.2332, 0.25], ["Al", "6h", 0.4573, 0.9146, 0.25], ["Al", "12k", 0.2025, 0.405, 0.5619], ["Si", "2a", 0, 0, 0]], "relaxed_in": "r²SCAN", "before_relaxation": {"source": "a calculated one from the Materials Project", "space_group": "P6_3/mmc", "cell": {"a": 7.467, "c": 7.711}, "sites": [["Mn", "6h", 0.1166, 0.2332, 0.25], ["Al", "6h", 0.4583, 0.9166, 0.25], ["Al", "12k", 0.2029, 0.4058, 0.5618], ["Si", "2a", 0, 0, 0]]}}, "notes_on_the_results": {"notes": ["The relaxed crystal is itself among the listed phases, one from the Materials Project, and the Materials Project or the COD lists a sample in its space group."]}, "run_times": {"relaxation_and_ground_state": ["r²SCAN single point, 2 runs (26 atoms): 10 s (135 k-points, light settings) and 34 s (3×3×3 k-mesh, spin-polarised) on 4 vCPUs.", "r²SCAN single point, 22 runs (spin-polarised): from 10 s (26 atoms, 180 k-points, light settings) to 2.3 min (104 atoms, 60 k-points, light settings) on 16 vCPUs, summing to 12 min.", "r²SCAN relaxation, 3 runs: from 19 s (26 atoms, 5×5×5 k-mesh, 7 steps) to 2.5 min (52 atoms, 75 k-points, spin-polarised, 4 steps) on 16 vCPUs, summing to 3.5 min.", "r²SCAN single point with band energies (26 atoms, 392 k-points, bands at 80 k-points, spin-polarised): 43 s on 16 vCPUs (AMD EPYC).", "Together these used 4.3 vCPU-hours."]}}